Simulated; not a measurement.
{"formula": "Mg3FeO4", "space_group": "P2_1/m", "property": "phonon spectrum", "method": {"name": "harmonic phonons by finite displacements in r²SCAN+U", "program": "The DFT code for the forces and phonopy 4.13 for the interpolation, with our own scripts for the force constants and sums", "known_error": "In our tests of r²SCAN on magnetic insulators, mostly with a U, the highest optical frequency at Γ, without any longitudinal shift, was typically 1% from the measured one and at worst 35% (17 crystals), and the entropy, which lacks the spins' part, up to 22% too low (4)."}, "notes": ["The force constants are from frozen waves at 12 distinct wavevectors, on a superlattice that is at least 10 Å across.", "Its magnetic state has less symmetry than its space group, as has any distortion that comes with it, which can split modes, and where it makes two kinds of one named point, the softer is listed.", "The LO–TO splitting is from Born charges and ε∞ found by perturbation theory with PBEsol+U, on the crystal as relaxed in PBEsol+U, with a U of 3.5 eV on Fe, so the longitudinal modes and the highest frequency are less sure than the rest.", "The optical frequencies at Γ are without the shift of the longitudinal modes.", "The sums over the modes are given whether or not the crystal survives to each temperature, and leave out anharmonicity, thermal expansion and the spins' part.", "An instability between the calculated wavevectors could be missed, as could a weak one to a uniform strain.", "The Debye temperature is that of a Debye spectrum with the same mean frequency, and can lie far from the usual one, which rests on the sound waves.", "The dispersion's lines are in the reciprocal axes of the conventional cell, and run from Γ up to the wave that doubles the primitive cell. A point with * is interpolated, which is least sure for the lowest branches, and can make a real mode imaginary. At ζ = 0 the longitudinal modes have their shift for that direction. The moments make some equivalent directions unlike. Each line is only one of those, and its indices don't say which.", "Wavevectors q are in the reciprocal axes of the conventional cell.", "The remaining notes are on the crystal's structure and ground state.", "The crystal's structure is within 0.1 Å of space group C2/m.", "In our tests on oxides, the gap in r²SCAN with a U missed measured ones by 0.5 eV on average, and was about as often too wide as too narrow.", "r²SCAN+U can choose the wrong magnetic order, or give one to a crystal that really has none.", "With a U, an order of the d orbitals can distort a crystal far more than it really does."], "caution": "Some of these results are doubtful; see the notes after them.", "structure": {"cell": {"a": 5.155, "b": 3.009, "c": 10.059, "beta": 101.44}, "sites": [["Mg", "2e", 0.0096, 0.25, 0.2461], ["Mg", "2e", 0.2498, 0.25, 0.0001], ["Mg", "2e", 0.4898, 0.25, 0.7544], ["Fe", "2e", 0.7477, 0.25, 0.5002], ["O", "2e", 0.1073, 0.25, 0.6338], ["O", "2e", 0.3923, 0.25, 0.3652], ["O", "2e", 0.6304, 0.25, 0.1228], ["O", "2e", 0.8697, 0.25, 0.8771]], "relaxed_in": "r²SCAN+U (U = 2.5 eV on Fe)", "starting_structure": "a calculated one from the Materials Project"}, "values": {"has_imaginary_modes": false, "highest_frequency_cm-1": 699, "optical_frequencies_at_gamma_cm-1": [142, 143, 148, 153, 169, 190, 193, 237, 244, 244, 271, 272, 292, 300, 314, 315, 317, 326, 336, 346, 349, 350, 355, 377, 379, 383, 384, 384, 387, 404, 421, 422, 426, 431, 436, 440, 493, 499, 552, 559, 563, 567, 568, 647, 670], "highest_longitudinal_frequency_at_gamma_cm-1": 685, "frequencies_at_zone_boundary_cm-1": {"q = (0, 0, 1/2)": [69, 79, 80, 84, 142, 155, 163, 189, 190, 194, 195, 232, 233, 251, 281, 283, 289, 309, 323, 333, 338, 341, 349, 358, 360, 366, 373, 381, 382, 392, 394, 396, 413, 419, 423, 432, 441, 450, 453, 499, 542, 557, 568, 570, 591, 624, 677, 699], "q = (1/2, 0, 1/2)": [92, 116, 147, 150, 167, 173, 181, 190, 211, 212, 242, 243, 261, 266, 291, 292, 309, 310, 317, 323, 328, 329, 363, 363, 365, 366, 380, 382, 392, 394, 399, 399, 402, 403, 419, 419, 433, 434, 466, 468, 548, 552, 556, 557, 614, 615, 655, 655], "q = (1/2, 0, 0)": [94, 120, 150, 153, 168, 186, 188, 194, 210, 220, 224, 228, 255, 255, 280, 281, 310, 312, 323, 327, 344, 344, 364, 365, 368, 371, 377, 378, 380, 382, 407, 407, 408, 408, 420, 421, 428, 428, 465, 467, 528, 532, 582, 583, 608, 608, 654, 654], "q = (1/2, 1/2, 1/2)": [163, 164, 197, 197, 223, 223, 267, 267, 270, 270, 287, 287, 296, 296, 308, 309, 330, 330, 341, 342, 352, 353, 362, 363, 402, 402, 408, 409, 422, 422, 427, 427, 427, 428, 450, 450, 457, 457, 504, 504, 524, 524, 536, 536, 554, 554, 569, 569], "q = (1/2, 1/2, 0)": [163, 164, 198, 198, 229, 230, 265, 265, 272, 272, 284, 284, 287, 287, 311, 311, 330, 330, 346, 346, 360, 361, 368, 369, 381, 381, 403, 403, 412, 412, 428, 429, 444, 444, 460, 460, 468, 468, 499, 499, 503, 503, 535, 536, 563, 563, 570, 570], "q = (0, 1/2, 0)": [183, 184, 195, 195, 204, 204, 266, 266, 304, 304, 310, 310, 321, 321, 335, 335, 352, 352, 357, 357, 368, 368, 387, 387, 403, 403, 415, 415, 421, 421, 423, 423, 437, 437, 456, 456, 459, 460, 472, 472, 481, 481, 525, 525, 544, 544, 574, 574], "q = (0, 1/2, 1/2)": [184, 184, 196, 197, 205, 205, 271, 271, 288, 288, 310, 310, 323, 323, 344, 344, 353, 353, 361, 361, 363, 363, 396, 397, 406, 406, 408, 408, 420, 420, 420, 420, 438, 439, 450, 450, 453, 453, 471, 471, 499, 499, 514, 514, 545, 545, 575, 575]}, "dispersion_cm-1": {"(ζ, 0, 0)": {"ζ = 0": [0, 0, 0, 142, 144, 148, 153, 169, 190, 193, 237, 244, 246, 271, 272, 292, 300, 314, 315, 317, 326, 336, 346, 349, 350, 362, 377, 379, 383, 384, 384, 387, 421, 422, 426, 431, 436, 440, 492, 499, 552, 559, 563, 567, 568, 646, 666, 670], "ζ = 1/4*": [62, 79, 134, 142, 150, 180, 182, 187, 192, 199, 227, 236, 251, 253, 267, 282, 283, 310, 320, 337, 337, 352, 354, 364, 370, 373, 378, 381, 385, 389, 391, 395, 397, 409, 424, 424, 427, 451, 469, 485, 518, 557, 561, 589, 615, 626, 633, 670], "ζ = 1/2": [94, 120, 150, 153, 168, 186, 188, 194, 210, 220, 224, 228, 255, 255, 280, 281, 310, 312, 323, 327, 344, 344, 364, 365, 368, 371, 377, 378, 380, 382, 407, 407, 408, 408, 420, 421, 428, 428, 465, 467, 528, 532, 582, 583, 608, 608, 654, 654]}, "(0, ζ, 0)": {"ζ = 0": [0, 0, 0, 143, 146, 148, 153, 169, 190, 193, 241, 244, 244, 271, 272, 292, 300, 314, 315, 317, 326, 336, 346, 350, 354, 355, 377, 383, 384, 384, 387, 404, 421, 422, 426, 431, 436, 440, 493, 499, 552, 559, 563, 567, 568, 638, 647, 670], "ζ = 1/4": [118, 136, 155, 189, 193, 194, 219, 221, 233, 251, 275, 287, 293, 299, 309, 309, 337, 340, 354, 356, 365, 369, 373, 386, 386, 390, 397, 398, 403, 404, 410, 412, 414, 419, 421, 439, 443, 448, 474, 479, 516, 532, 535, 538, 542, 581, 606, 654], "ζ = 1/2": [183, 184, 195, 195, 204, 204, 266, 266, 304, 304, 310, 310, 321, 321, 335, 335, 352, 352, 357, 357, 368, 368, 387, 387, 403, 403, 415, 415, 421, 421, 423, 423, 437, 437, 456, 456, 459, 460, 472, 472, 481, 481, 525, 525, 544, 544, 574, 574]}, "(0, 0, ζ)": {"ζ = 0": [0, 0, 0, 142, 143, 148, 153, 169, 190, 193, 237, 244, 245, 271, 273, 292, 300, 314, 315, 317, 326, 336, 346, 349, 350, 363, 377, 379, 383, 384, 387, 395, 421, 422, 426, 431, 436, 440, 488, 499, 552, 559, 563, 567, 568, 636, 670, 685], "ζ = 1/4*": [37, 42, 78, 112, 118, 154, 178, 181, 189, 194, 221, 235, 243, 247, 274, 289, 294, 312, 320, 330, 334, 341, 350, 354, 356, 368, 369, 375, 380, 385, 394, 403, 406, 420, 428, 429, 441, 445, 471, 499, 546, 558, 567, 569, 580, 630, 673, 693], "ζ = 1/2": [69, 79, 80, 84, 142, 155, 163, 189, 190, 194, 195, 232, 233, 251, 281, 283, 289, 309, 323, 333, 338, 341, 349, 358, 360, 366, 373, 381, 382, 392, 394, 396, 413, 419, 423, 432, 441, 450, 453, 499, 542, 557, 568, 570, 591, 624, 677, 699]}}, "density_of_states": {"bin_width_cm-1": 40, "percent_of_modes": [0, 0, 1, 3, 7, 6, 7, 9, 10, 15, 16, 7, 4, 6, 4, 2, 2, 0]}, "mean_frequency_cm-1": 369, "mean_frequency_by_element_cm-1": {"Mg": 345, "Fe": 208, "O": 428}, "debye_temperature_of_the_mean_frequency_K": 709, "widest_gap_cm-1": 0, "zero_point_energy_meV_per_atom": 68.7, "vibrational_free_energy_meV_per_atom": {"50 K": 69, "100 K": 68, "200 K": 63, "298 K": 50, "600 K": -24, "1000 K": -178}, "vibrational_entropy_J_per_K_mol_atoms": {"50 K": 0.3, "100 K": 2.1, "200 K": 8.8, "298 K": 15.6, "600 K": 30.6, "1000 K": 42.8}, "isochoric_heat_capacity_J_per_K_mol_atoms": {"50 K": 0.9, "100 K": 5.3, "200 K": 14.4, "298 K": 19.0, "600 K": 23.2, "1000 K": 24.3}, "isochoric_specific_heat_at_298_K_J_per_g_K": 0.79, "mean_on_site_force_constant_N_per_m": {"Mg": 186, "Fe": 167, "O": 184}, "rms_displacement_along_one_axis_at_298_K_Å": {"Mg": 0.065, "Fe": 0.068, "O": 0.067}, "rms_displacement_along_one_axis_at_0_K_Å": {"Mg": 0.047, "Fe": 0.041, "O": 0.052}, "rms_displacement_by_axis_at_298_K_Å": {"Mg": {"a": 0.064, "b": 0.066, "c": 0.066}, "Fe": {"a": 0.066, "b": 0.073, "c": 0.065}, "O": {"a": 0.066, "b": 0.07, "c": 0.067}}}, "ground_state": {"method": "r²SCAN+U", "program": "dft", "energy_above_hull_meV_per_atom": 12, "magnetic_order": "antiferromagnetic"}, "notes_on_the_results": {"notes": ["The zone's boundary is listed only where a wave doubles the cell. The softest mode there has 58% of its kinetic energy on Mg and 42% on O, and moves the atoms mostly along a.", "The spectrum has no gap wider than 6 cm⁻¹.", "The forces are those of its calculated antiferromagnetic order at 0 K.", "Its d or f orbitals are ordered, and how its modes split depends on which of their states the search found.", "The remaining notes are on the crystal's structure and ground state.", "The crystal's relaxation began in space group C2/m with 8 atoms in the primitive cell, and didn't keep that symmetry.", "The lowest calculated mixture of competing phases rests on the fitted energy of Fe, with which that metal's compounds are usually off by 0.1 eV for each of its atoms, and seldom by over 0.3. Alloys and other metal-rich compounds of Fe are left out in r²SCAN+U, and one of them might lower the mixture."]}, "run_times": {"this_property": ["r²SCAN+U single point, 313 runs (spin-polarised): from 82 s (32 atoms, 96 k-points) to 37 min (128 atoms, 24 k-points) on 16 vCPUs, summing to 46 h.", "PBEsol+U single point, 2 runs (32 atoms, 32 k-points, spin-polarised): 20 to 34 s each on 16 vCPUs (AMD EPYC).", "PBEsol+U search for the lowest filling of the orbitals (32 atoms, 10 k-points, spin-polarised, light settings): 6.6 min on 4 vCPUs (AMD EPYC).", "PBEsol+U relaxation, 2 runs (32 atoms, spin-polarised): 35 s (126 k-points, 2 steps) and 60 s (32 k-points, 10 steps) on 16 vCPUs (AMD EPYC).", "PBEsol+U single point with band energies, 2 runs (32 atoms, 126 k-points, spin-polarised): 33 s (bands at 47 k-points) and 49 s (bands at 109 k-points) on 16 vCPUs (AMD EPYC).", "PBEsol+U DFPT permittivity and Born charges with their ground state (32 atoms, 48 k-points, 48-point k-mesh for the field's response in a reduced basis, spin-polarised): 7.0 min on 16 vCPUs (AMD EPYC).", "phonopy, phonon spectrum and thermal properties from given force constants (16 atoms): 9 s on 4 vCPUs (AMD EPYC).", "phonopy, phonon density of states from given force constants (16 atoms): 4 s on 4 vCPUs (AMD EPYC).", "phonopy, phonon dispersion from given force constants (16 atoms): 2 s on 4 vCPUs (AMD EPYC).", "Together these used 746 vCPU-hours."]}}